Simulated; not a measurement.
{"property": "core-level binding energies and their shifts (XPS)", "surface": "amorphous SiO₂ with 4.1 OH per nm²", "species": "IMe (1,3-dimethylimidazol-2-ylidene), adsorbed whole. 1 of its C is bonded to 1 Si of the surface.", "structure_from": "r²SCAN+rVV10 in our DFT code relaxed it, after a search with a learned potential. It's the lowest structure found in which the adsorbate stays whole, but the search also met a lower product of a reaction. In that functional it lies at -1.25 eV from the clean slab and the free adsorbate.", "series": ["Core levels after adsorption of IMe on hydroxylated amorphous oxides, changing the oxide", "Core levels after adsorption of IMe on the metals, nitrides and oxides that meet in selective deposition, changing the surface", "Core levels after adsorption of IMe on amorphous SiO₂, changing how the surface is ended"], "slab": "The slab was cut from a glass that the learned potential PET-MAD-S 1.6 quenched from the melt, and that r²SCAN+rVV10 relaxed to zero stress. Its lower part is held, and the cut bonds there are capped with H or OH. That potential chose which silanols to condense, and annealed the top, and r²SCAN+rVV10 then chose among several forms. Here its cell has 60 O, 29 Si, 20 H, 5 C and 2 N in all, on 1.45 nm², which makes 0.69 of the added species per nm². This is one patch of 1.5 nm² of one glass, whose sites differ from each other and from other patches'. It has strained small rings, and hollows about 5 Å deep. The clean face is metastable, as a rearranged form of a slab of 101 atoms lies about 1.6 eV lower in r²SCAN+rVV10.", "definition": "A binding energy is the energy that takes one electron out of that atom's core shell, with the other electrons relaxed and the nuclei held, as in the main line of an X-ray photoelectron spectrum (XPS). It counts from the clean face's vacuum level, with the substrate's own lines held where they are on the clean face, as spectra are aligned in practice. A measured spectrum counts from the sample's Fermi level, and so lies several eV lower, so it's the distances between the lines here, the substrate's included, that compare with one. A shift is this line less the other, so that a positive one is a higher binding energy. Its initial-state part is the change in the depth of the shell's Kohn–Sham level without a hole, and its final-state part is the rest, which is negative where the hole is better screened. Satellites, multiplets and vibrations are left out.", "method": "Plane-wave PAW DFT in VASP 6.6.1, in r²SCAN, HSE06 and PBEsol, all on that one structure, with a cutoff of 450 eV, real-space projectors, Gaussian smearing of 0.05 eV, the Γ point, and the Coulomb kernel cut off across the vacuum. The PAW files are O, Si_GW, H, C and N_GW. Each energy is the difference of two self-consistent total energies, with and without the hole (ΔSCF). The hole is spherical and has no spin, and the rest of the core is frozen. The runs have no spin. The electron leaves the slab. Our own classical correction turns the thin slab, with a hole in every cell, into a thick solid with one hole. It treats the hole as a charge in a layered dielectric (after Komsa and Pasquarello, Phys. Rev. Lett. 110, 095505, 2013), whose permittivity is the slab's own answer to a field in r²SCAN. With a hole the bands' fillings are held, with few or no empty bands, so VASP's warnings of too few bands and of their order are expected. The energy is minimised until a step gains under 3 meV, or for at most 16 steps (twice, if those still gain over 30), in PBEsol from the ground state's orbitals, and then in each other functional from the last one's. That aims at the state which grows out of the ground state, though where the hole pulls an empty level down, electrons can drift into it. Charges are Bader's, from critic2, and count the hole's own. They're only a rough guide to a shift, since a hole makes its atom's basin swell, and the border between two atoms of one element moves easily. So a species' gain of Bader electrons overstates what the hole draws from the slab, most of all where its atom is bonded to the surface. A bond here is a distance within about 0.4 Å of the sum of two covalent radii.", "scale": "The calculation gives only differences, so each functional is made to match one measured line of each element, which no shift depends on: C 1s at 290.84 eV in CH4 gas (as given by Wang and Chong, 2025); N 1s at 405.52 eV in NH3 gas (as given by Jana and Herbert, 2023); Si 2p3/2 at 107.1 eV in SiH4 gas (our estimate from the 107.3 eV that Ozaki et al., 2016 give for Si 2p, which we take for the doublet's centre); O 1s at 539.9 eV in H2O gas (as given by Ozaki et al., 2016).", "known_errors": "Our lab check was on OH, water and small molecules on oxides, half of them on TiO₂. r²SCAN missed 14 measured shifts between two lines of one element in one sample by 0.30 eV on average, or 11% of their mean size (HSE06 by 0.31 eV and PBEsol by 0.29 eV), and by 1.1 at most, and had the right sign in 14 of the 14 of 0.2 eV or more. It missed 4 distances between lines of unlike elements by 0.34 eV on average, or 0.16% (HSE06 by 0.26 eV and PBEsol by 0.53 eV), and by 0.5 at most. That met our own marks. It had no case like this one, with such a species on this sort of substrate, so these values' errors may be larger. On the molecules by which we chose the PAW files, r²SCAN's shifts differed on average from those of all-electron PySCF, whose whole core relaxes, by 0.05 eV for C (1%; 10 molecules; 0.03 eV in the final-state part alone), 0.04 eV for N (1%; 8 molecules; 0.02 eV in the final-state part alone), 0.18 eV for Si (7%; 6 molecules; 0.11 eV in the final-state part alone) and 0.03 eV for O (2%; 8 molecules; 0.05 eV in the final-state part alone). In tests on a few insulators and semiconductors, a line moved by 0.03 eV on average and 0.16 at most with the holes twice as far apart, at the same coverage (21 holes, in PBEsol); by 0.03 eV on average and 0.10 at most with a thicker slab (9 holes, in PBEsol); by 0.01 eV on average and 0.08 at most with a finer k-mesh (15 holes, in PBEsol); by 0.03 eV on average and 0.13 at most with a cutoff of 600 eV and exact projectors (9 holes, in r²SCAN). Between our thin slabs of one compound, the distance of the substrate's own lines from each other varies by up to about 0.4 eV (0.7 in SrTiO₃). No shift of a surface species from a free molecule was checked against measurements, and such a one also has the error of the face's vacuum level. The lines are for this coverage, and include the field of the species in the other cells. In three PBEsol tests outside metals, a quarter of the coverage moved a line by 0.14 to 0.37 eV, or 14 to 27% of the species' change to the vacuum level. A line also depends on its structure: bonds 0.02 Å shorter moved one molecule's Hf 4f by 0.22 eV.", "substrate": {"about": "Its own lines are of a hole on one atom near the clean slab's middle, which is only 5 Å under its outermost atoms, moved by their initial-state shifts to the mean of that element's atoms there.", "binding_energy_eV": {"Si 2p3/2": {"r²SCAN": 108.86, "HSE06": 108.91, "PBEsol": 108.59}, "O 1s": {"r²SCAN": 538.2, "HSE06": 538.17, "PBEsol": 538.16}}, "standard_deviation_of_those_atoms'_levels_in_r²SCAN_eV": {"Si": 0.18, "O": 0.16}, "electronic_permittivity_in_the_slab's_middle_in_r²SCAN": 2.3, "change_of_the_vacuum_level_from_the_clean_face's_in_r²SCAN_eV": -1.25}, "lines": [{"line": "C 1s", "atom": "C1", "which_is": "C in IMe, bonded to 2 N, and to Si of the surface", "atoms_like_it_with_itself": 1, "bond_lengths_ang": {"N": [1.34, 1.35], "surface Si": [1.95]}, "height_over_the_clean_face's_outermost_heavy_atom_ang": 0.5, "binding_energy_eV": {"r²SCAN": 292.12, "HSE06": 292.34, "PBEsol": 292.18}, "shifts": [{"from": "free IMe's C bonded to 2 N", "eV": {"r²SCAN": 2.07, "HSE06": 2.1, "PBEsol": 1.99}, "initial-state_part_in_r²SCAN_eV": 2.87, "final-state_part_in_r²SCAN_eV": -0.8}], "in_r²SCAN": {"bader_charge_without_and_with_the_hole_e": [0.66, -0.21], "species'_gain_of_bader_electrons_with_the_hole": 0.16, "correction_for_the_hole's_images_already_included_eV": 2.48}}, {"line": "N 1s", "atom": "N2", "which_is": "N in IMe, bonded to 3 C", "atoms_like_it_with_itself": 2, "bond_lengths_ang": {"C": [1.34, 1.38, 1.46]}, "height_over_the_clean_face's_outermost_heavy_atom_ang": 1.0, "binding_energy_eV": {"r²SCAN": 407.21, "HSE06": 407.28, "PBEsol": 407.27}, "shifts": [{"from": "free IMe's N bonded to 3 C", "eV": {"r²SCAN": 1.4, "HSE06": 1.44, "PBEsol": 1.31}, "initial-state_part_in_r²SCAN_eV": 2.16, "final-state_part_in_r²SCAN_eV": -0.76}], "in_r²SCAN": {"bader_charge_without_and_with_the_hole_e": [-1.32, -1.21], "species'_gain_of_bader_electrons_with_the_hole": 0.14, "correction_for_the_hole's_images_already_included_eV": 2.47}}, {"line": "C 1s", "atom": "C3", "which_is": "C in IMe, bonded to 3 H and N", "atoms_like_it_with_itself": 2, "bond_lengths_ang": {"H": [1.09, 1.09, 1.09], "N": [1.46]}, "height_over_the_clean_face's_outermost_heavy_atom_ang": 0.3, "binding_energy_eV": {"r²SCAN": 292.23, "HSE06": 292.27, "PBEsol": 292.15}, "shifts": [{"from": "free IMe's C bonded to 3 H and N", "eV": {"r²SCAN": 0.48, "HSE06": 0.51, "PBEsol": 0.42}, "initial-state_part_in_r²SCAN_eV": 1.22, "final-state_part_in_r²SCAN_eV": -0.74}], "in_r²SCAN": {"bader_charge_without_and_with_the_hole_e": [0.35, -0.75], "species'_gain_of_bader_electrons_with_the_hole": 0.08, "range_of_the_like_atoms'_initial-state_shifts_from_this_one_eV": [0.0, 0.18], "correction_for_the_hole's_images_already_included_eV": 2.41}}, {"line": "C 1s", "atom": "C4", "which_is": "C in IMe, bonded to H, C and N", "atoms_like_it_with_itself": 2, "bond_lengths_ang": {"H": [1.08], "C": [1.35], "N": [1.38]}, "height_over_the_clean_face's_outermost_heavy_atom_ang": 2.3, "binding_energy_eV": {"r²SCAN": 292.09, "HSE06": 292.19, "PBEsol": 292.1}, "shifts": [{"from": "free IMe's C bonded to H, C and N", "eV": {"r²SCAN": 1.2, "HSE06": 1.24, "PBEsol": 1.14}, "initial-state_part_in_r²SCAN_eV": 1.83, "final-state_part_in_r²SCAN_eV": -0.63}], "in_r²SCAN": {"bader_charge_without_and_with_the_hole_e": [0.39, -0.78], "species'_gain_of_bader_electrons_with_the_hole": 0.11, "correction_for_the_hole's_images_already_included_eV": 2.54}}, {"line": "Si 2p3/2", "atom": "Si5", "which_is": "surface Si bonded to 4 O, and to C of the species", "atoms_like_it_with_itself": 1, "bond_lengths_ang": {"O": [1.7, 1.7, 1.7, 1.73], "species C": [1.95]}, "height_over_the_clean_face's_outermost_heavy_atom_ang": -1.4, "binding_energy_eV": {"r²SCAN": 108.44, "HSE06": 108.51, "PBEsol": 108.21}, "shifts": [{"from": "the substrate's own line", "eV": {"r²SCAN": -0.42, "HSE06": -0.41, "PBEsol": -0.38}, "initial-state_part_in_r²SCAN_eV": -0.14, "final-state_part_in_r²SCAN_eV": -0.28}], "in_r²SCAN": {"bader_charge_without_and_with_the_hole_e": [3.2, 3.21], "correction_for_the_hole's_images_already_included_eV": 2.27}}], "agreement_of_the_functionals": {"shifts_whose_sign_they_agree_on": 5, "shifts_whose_sign_they_disagree_on": 0, "their_mean_span": "0.10 eV, or 9% of the shifts' mean size"}, "clean_face's_top_atoms'_binding_energies_in_r²SCAN_eV": ["Si bonded to 4 O, 1.7 Å deep: 108.88"], "structure": {"about": "In Å, with z along the outward normal. The atoms with lines are numbered, and the rest of the species and the slab's nearest atoms follow.", "cell_ang": [[12.048, 0.0, 0.0], [-0.184, 12.041, 0.0], [0.0, 0.0, 24.0]], "atoms": ["C1 0.00 0.00 0.00", "N2 1.19 -0.27 0.56", "C3 2.34 -0.86 -0.12", "C4 1.21 0.14 1.88", "Si5 -0.53 -0.23 -1.86", "C -2.09 1.09 0.78", "N -0.74 0.57 0.97", "C -0.01 0.67 2.13", "H -2.62 0.44 0.09", "H -2.60 1.10 1.74", "H -2.05 2.10 0.37", "H -0.42 1.11 3.03", "H 2.07 0.00 2.50", "H 3.11 -0.10 -0.28", "H 2.74 -1.67 0.48", "H 2.02 -1.25 -1.09", "O -1.71 0.63 -2.72", "O 0.59 1.02 -2.12", "O 0.26 -1.47 -2.72", "O -1.69 -1.33 -1.19", "O -2.55 4.30 -0.83", "O 3.01 2.00 -1.75", "H 5.35 -0.29 -1.60", "O 5.35 -1.23 -1.34", "Si -2.66 -2.23 -2.07", "Si -0.41 -2.42 -3.86", "H -2.64 5.07 -0.27", "O -2.02 -2.44 -3.57", "Si 1.81 1.72 -2.82", "Si -2.19 1.88 -3.62", "O -4.11 -1.53 -2.00", "O 5.59 1.62 -1.79", "O 2.43 0.68 -3.88", "O -3.30 2.74 -2.75"]}, "run_times": ["the ground state of a slab in VASP, in PBEsol and then r²SCAN and then HSE06, with its answer to a field (116 atoms): 1,168 s on 16 vCPUs (AMD EPYC).", "a core hole of a slab in VASP, in PBEsol and then r²SCAN and then HSE06, 5 runs (116 atoms): 556 to 743 s each on 16 vCPUs (AMD EPYC)."]}